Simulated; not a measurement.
{"formula": "ZnC4N2S4O8F12", "space_group": "P2_1/c", "property": "Bader charges", "method": {"name": "r²SCAN+rVV10, with Bader's analysis of the density", "program": "our DFT code", "known_error": "In our tests on over 100 crystals, our DFT code's and VASP's mean charges of an element differed by 0.01 e in the median, and by about 0.3 e at most, in perchlorates, where our DFT code's match a calculation with all the electrons."}, "notes": ["A Bader charge is not an oxidation state: in a salt it's usually smaller, and in an alloy it also counts how the atoms share the space.", "Our own script averages the atoms' charges, and gives any maximum of the density on a bond between two like atoms of a non-metal or metalloid to those atoms.", "The remaining notes are on the crystal's structure and ground state.", "The gap in r²SCAN+rVV10 is typically 20 to 30% too narrow, by our tests."], "caution": "The crystal's structure or ground state is in some doubt; see the notes after the results.", "values": {"mean_charges_e": {"Zn": 1.5, "C": 1.93, "N": -1.8, "S": 3.28, "O": -1.36, "F": -0.66}, "mean_basin_volumes_Å3": {"Zn": 8.5, "C": 3.1, "N": 16.0, "S": 5.2, "O": 16.3, "F": 14.6}}, "structure": {"cell": {"a": 11.306, "b": 5.009, "c": 15.969, "beta": 122.28}, "sites": [["Zn", "2a", 0, 0, 0], ["C", "4e", 0.1792, 0.0479, 0.7772], ["C", "4e", 0.3976, 0.0951, 0.5561], ["N", "4e", 0.2795, 0.0868, 0.6619], ["S", "4e", 0.14, 0.4973, 0.1494], ["S", "4e", 0.3096, 0.1989, 0.1033], ["O", "4e", 0.0182, 0.1706, 0.5862], ["O", "4e", 0.1128, 0.7176, 0.6326], ["O", "4e", 0.1817, 0.11, 0.0121], ["O", "4e", 0.4078, 0.0014, 0.1656], ["F", "4e", 0.0693, -0.0273, 0.7805], ["F", "4e", 0.2065, 0.1966, 0.3017], ["F", "4e", 0.2888, 0.6, 0.3386], ["F", "4e", 0.312, 0.595, 0.9967], ["F", "4e", 0.4306, 0.2438, 0.005], ["F", "4e", 0.5126, 0.511, 0.1306]], "relaxed_in": "r²SCAN+rVV10", "starting_structure": "a measured one from the Crystallography Open Database"}, "ground_state": {"method": "r²SCAN+rVV10", "program": "our DFT code", "energy_above_hull_meV_per_atom": 233, "magnetic_order": "none"}, "notes_on_the_results": {"notes": ["The remaining notes are on the crystal's structure and ground state.", "The crystal's relaxation moved far from the starting structure.", "Its volume ends 8% smaller than in the measured structure from which it began. The calculation leaves out thermal and zero-point expansion."]}, "run_times": {"this_property": ["Our DFT code, r²SCAN+rVV10 single point with Bader charges (62 atoms, 60 k-points): 70 s on 16 vCPUs (AMD EPYC)."]}}